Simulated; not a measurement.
{"fragment": "PF", "formula": "PF", "face": "tetragonal MoSi₂(112)", "about": "Part of a network of reactions for the thermal atomic layer deposition of MoSi2 on itself. The slab was cut from the crystal at rev-vdW-DF2's lattice (a = 3.215, c = 7.867 Å), and is 8.3 Å thick, with its lowest 57% of atoms held and Si outermost. In rev-vdW-DF2 it had the lowest surface energy of 19 endings of 9 low-index faces that aren't polar, each in its smallest cell, at chemical potentials midway between those of the film's equilibria with its two neighbouring solids. In rev-vdW-DF2's tests of this slab with Cl, CO and an adatom, a finer k-mesh than the energies' moved an energy of adsorption by up to 0.02 eV (1.8%), a wider cell (where the site was the same) by 0.03 eV (2.3%), and more held layers by 0.09 eV (7.4%), where the percentages are of those energies' mean size. Its outer atoms shift off their symmetric places, in patterns that lie within 0.02 eV a cell of one another. The film is taken to be this form of the crystal, though it may grow in another, or be amorphous.", "method": "Plane-wave PAW DFT. rev-vdW-DF2 made the structures and vibrations, from starts that learned potentials proposed, and r²SCAN+rVV10, optB88-vdW and RPBE are single points on those structures. optB88-vdW is close kin to rev-vdW-DF2, so their agreement shows little, and RPBE has no dispersion, so it binds large fragments too weakly. A star marks what is adsorbed. Each fragment is alone in its cell on a clean face, where a film that grows is crowded and rough. Energies are electronic, with no zero-point energy unless they say so. The slab is Mo24Si60, with its lowest 48 atoms held, in a cell of 1.24 nm² by 25 Å, with a dipole correction. Its k-mesh is 2×2 shifted for structures and 3×3 for energies, which are extrapolated from a Gaussian smearing of 0.2 eV. Each energy had a search for lower electronic states. rev-vdW-DF2's also tested for a magnet, and the other methods have spin only where it found one. Free molecules and solids were relaxed in rev-vdW-DF2 too, in cells and meshes of their own, and each method has one cutoff for them and the slab. Atoms count as bonded within 1.22 times the sum of their covalent radii plus 0.1 Å, and hollows of different stacking aren't told apart. Wavenumbers are with the slab held still, so by the reduced mass the stretch of a bond to one of its atoms is too low, by up to about half where that atom is much the lighter.", "search": "The learned potential PET-MAD relaxed 40 starts, which were made by docking it at random sites. It then tried 16 changes to the lowest. Another learned potential relaxed 48 more starts. DFT relaxed 5 of the proposed structures.", "known_errors": ["Against 9 binding energies of H, O and small molecules on Ru, Rh and Ir, derived from measurements, the mean absolute error was 0.33 eV (29% of the mean size) in rev-vdW-DF2, 0.49 (43%) in r²SCAN+rVV10, 0.33 (29%) in optB88-vdW and 0.29 (25%) in RPBE. In rev-vdW-DF2, all of them were too strong. RPBE's error is mostly that of NH₃ and two alkanes, which it binds too weakly or not at all. In rev-vdW-DF2, 7 differences between them of over 0.2 eV (0.61 on average) were 25% off, and 100% had the right sign. So rev-vdW-DF2 missed our pass mark (0.2 eV and 25%, with differences under 50% off and 85% right in sign). Trends between faces are barely tested. No measured case had a halogen, a precursor or a large ligand, or was on Mo or a compound.", "A random 75 early fragments were searched again, about three times as hard and from another seed. In rev-vdW-DF2 that found a state over 0.1 eV lower (3% of a mean formation energy) in 6 of them, by at most 0.8 eV. The larger ones among them had had about 50 to 65 starts on PET-MAD, where later ones have 112."], "first_starts_that_became_something_else_on_PET-MAD": {"F* + P*": 10}, "formation_energy_eV": {"reaction": "HF(g) + PH3(g) → PF* + 2 H2(g)", "rev-vdW-DF2": -1.01, "r²SCAN+rVV10": -1.01, "optB88-vdW": -1.06, "RPBE": -0.52, "range": "0.54 eV, 60% of their mean size (0.05 eV without RPBE)", "signs": "agree"}, "in_rev-vdW-DF2": {"bonded": "P to 2 Si", "bonds_to_the_slab_Å": {"P2–Si(s)": [2.26, 2.27]}, "own_bonds_Å": {"F1–P2": 1.65}, "bader_charge_e": -0.84, "bader_charges_e": {"F1": -0.8, "P2": -0.04}, "work_function_eV": {"clean": 4.58, "with_it": 4.79}, "largest_move_of_a_slab_atom_Å": 0.48, "wavenumbers_cm-1": "59 110 178 300 317 660", "poses_and_their_eV_above_it_on_the_structures_mesh": [["P to 2 Si", 0.0], ["P to 1 Mo and 1 Si", 0.17], ["P to 1 Mo and 2 Si", 0.18], ["P to 1 Mo and 2 Si", 0.27]], "structure_Å": "F1 0.00 0.00 2.19; P2 -0.41 -1.46 1.53; Si(s) -1.54 -1.23 -0.41; Si(s) 1.21 -2.04 0.05"}, "run_times": ["a search for a fragment's poses with the learned potential PET-MAD (86 atoms): 214 s on 16 vCPUs (AMD EPYC).", "relaxations with a learned potential, and not DFT (86 atoms): 5 s on one shared H100.", "rev-vdW-DF2 relaxation of a slab, 6 runs (84 to 86 atoms): 23 to 265 s each on 16 vCPUs (AMD EPYC).", "rev-vdW-DF2 single point on a slab, with a search for lower electronic states, 3 runs (84 to 86 atoms): 16 to 421 s each on 16 vCPUs (AMD EPYC).", "r²SCAN+rVV10 single point on a slab, with a search for lower electronic states, 2 runs (84 to 86 atoms): 92 to 145 s each on 16 vCPUs (AMD EPYC).", "optB88-vdW single point on a slab, with a search for lower electronic states, 2 runs (84 to 86 atoms): 29 to 50 s each on 16 vCPUs (AMD EPYC).", "RPBE single point on a slab, with a search for lower electronic states, 2 runs (84 to 86 atoms): 41 to 52 s each on 16 vCPUs (AMD EPYC).", "rev-vdW-DF2 force constants of an adsorbate by finite differences in the DFT code (86 atoms): 186 s on 16 vCPUs (AMD EPYC)."]}